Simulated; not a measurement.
{"formula": "Ca2Mg", "space_group": "I4/mmm", "property": "orbital make-up of the electronic states", "method": {"name": "r²SCAN, with Löwdin's projections of the states", "program": "our DFT code", "known_error": "In our tests on 61 crystals, our DFT code and VASP agreed within 0.05 eV on a centre and 1 point on a share nine times in ten, but another choice of orbitals often changes a share by 10 to 60% of itself, and typically moves a centre by 0.1 eV, or by 0.3 for an early metal's d and 0.7 for a metal's p."}, "notes": ["Our DFT code projects the states on free atoms' orbitals, made orthogonal by Löwdin's method, and our own script averages over energy, so counts and shares are approximate.", "Densities of states are of both spins, and are converged to about 5%, except beside narrow peaks and in dips. Those at the Fermi level are averaged over about 0.1 eV, so beside a steep edge they take in its tail.", "The rest of the states lies in shells that aren't named, such as most elements' outer s, or in no orbital, as between the atoms. Most metals' empty p shells aren't projected on, so their neighbours' counts and shares take in part of that weight.", "The empty d shell of Ca is projected on for the shares, and not for the counts.", "The d shell of Ca is wide enough to take in part of the neighbours' states, so its weight at the Fermi level can be too high."], "structure": {"cell": {"a": 3.959, "c": 13.548}, "sites": [["Ca", "4e", 0, 0, 0.3529], ["Mg", "2a", 0, 0, 0]], "relaxed_in": "r²SCAN", "starting_structure": "a calculated one from the Alexandria database"}, "values": {"states_at_the_fermi_level_per_eV_per_atom": 0.94, "mean_states_per_eV_per_atom_in_ranges_from_the_fermi_level": {"−1.5 to 0 eV": 0.67, "−0.3 to 0 eV": 0.96, "0 to 0.3 eV": 0.9, "0 to 1.5 eV": 0.98}, "shares_at_the_fermi_level_percent": {"Ca 3d": 61, "the rest": 39}, "states_at_the_fermi_level_per_eV_per_atom_of_its_element": {"Ca 3d": 0.86}}, "ground_state": {"method": "r²SCAN", "program": "our DFT code", "energy_above_hull_meV_per_atom": 17, "magnetic_order": "none"}, "notes_on_the_results": {"notes": ["This analysis names no shell of its elements.", "Within 1.5 eV of the Fermi level the density of states, per eV and atom and averaged over about 0.1 eV, is highest (1.51) at +1.00 eV. It stays above half of that from +0.68 to +1.48 eV. Within 1.5 eV of the Fermi level it is lowest (0.48) at −1.20 eV."]}, "run_times": {"this_property": ["Our DFT code, r²SCAN single point with density of states (3 atoms, 9×9×9 k-mesh, 17×17×17 k-mesh for the density of states): 18 s on 4 vCPUs (AMD EPYC)."]}}